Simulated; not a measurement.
{"formula": "TbPd2Si2", "space_group": "I4/mmm", "property": "plasma frequency and Fermi velocity", "method": {"name": "r²SCAN", "program": "Our DFT code and BoltzTraP2 26.3.1", "known_error": "In our tests on 28 metals, its plasma frequencies missed the measured ones by 13% in the median and were mostly too high, most of all in the magnets Fe and FeSn, at 1.7 and 2.6 times the measured."}, "notes": ["BoltzTraP2 interpolated the bands from 264 irreducible k-points. The sums over the Fermi surface are at 300 K, without spin–orbit coupling. The plasma frequency is Drude's, unscreened. All electrons are taken to have one mean free path λ, which isn't calculated. Correlations that make electrons heavier are left out.", "The remaining notes are on the crystal's structure and ground state.", "Tb is calculated as trivalent, with its 4f electrons held in the core, so their moment and levels are left out. Its PAW file is pslibrary's, regenerated with an added f projector that was set by agreement with VASP."], "values": {"plasma_frequency_eV": 5.63, "rms_fermi_velocity_1e5_m_per_s": 7.09, "resistivity_times_mean_free_path_1e-16_ohm_m2": 11.2, "lowest_plasma_frequency_eV": 4.8, "highest_plasma_frequency_eV": 7.0, "resistivity_times_mean_free_path_along_best_axis_1e-16_ohm_m2": 7.66, "resistivity_times_mean_free_path_along_worst_axis_1e-16_ohm_m2": 14.6}, "structure": {"cell": {"a": 4.141, "c": 9.904}, "sites": [["Tb", "2a", 0, 0, 0], ["Pd", "4d", 0, 0.5, 0.25], ["Si", "4e", 0, 0, 0.3827]], "relaxed_in": "r²SCAN", "starting_structure": "a measured one from the Crystallography Open Database"}, "ground_state": {"method": "r²SCAN", "program": "our DFT code", "energy_above_hull_meV_per_atom": 0, "magnetic_order_without_4f_moments": "none"}, "notes_on_the_results": {"notes": ["The plasma frequency is 4.80 eV in the ab plane and 7.00 along c, with a root mean square of 5.63.", "The resistivity times λ is 14.6 × 10⁻¹⁶ Ω m² in the ab plane and 7.66 along c, with a harmonic mean of 11.2."]}, "run_times": {"this_property": ["Our DFT code, r²SCAN single point with band energies, 3 runs (5 atoms, 512 k-points): from 9 s (bands at 89 k-points) to 13 s (bands at 320 k-points) on 4 vCPUs (AMD EPYC), summing to 35 s.", "BoltzTraP2, band interpolation and Boltzmann transport, 2 runs (5 atoms, 3 bands): 6 s (89 irreducible k-points) and 7 s (264 irreducible k-points) on 4 vCPUs (AMD EPYC).", "Together these used 3.2 vCPU-minutes."]}}